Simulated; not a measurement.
{"property": "core-level binding energies and their shifts (XPS)", "surface": "Mo(110), with half a layer of O in threefold hollows (2×1)", "species": "C2H4 (ethylene), adsorbed whole. 1 of its C is bonded to 2 Mo of the surface; 1 of its C is bonded to 3 Mo of the surface. Within the slab 4 Mo–O bonds opened and 4 Mo–O bonds formed.", "structure_from": "r²SCAN+rVV10 in our DFT code relaxed it, after a search with a learned potential. It's the lowest structure found in which the adsorbate stays whole, and its reactions, which may lead lower, weren't searched for. In that functional it lies at -1.38 eV from the clean slab and the free adsorbate.", "series": ["Core levels after adsorption of C2H4 on metals with adsorbed O, changing the metal, with its usual cover of O", "Core levels after adsorption of C2H4 on the metals, nitrides and oxides that meet in selective deposition, changing the surface"], "slab": "The slab was cut from the bulk crystal, with 4 atomic layers. The lowest 2 are held at the bulk's places. Here its cell has 64 Mo, 8 O, 2 C and 4 H in all, on 1.12 nm², which makes 0.89 of the added species per nm². The pattern of O is borrowed from W(110).", "definition": "A binding energy is the energy that takes one electron out of that atom's core shell, with the other electrons relaxed and the nuclei held, as in the main line of an X-ray photoelectron spectrum (XPS). It counts from the Fermi level. For a shift from a gas, the clean face's work function is added. A shift is this line less the other, so that a positive one is a higher binding energy. Its initial-state part is the change in the depth of the shell's Kohn–Sham level without a hole, and its final-state part is the rest, which is negative where the hole is better screened. Satellites, multiplets and vibrations are left out.", "method": "Plane-wave PAW DFT in VASP 6.6.1, in r²SCAN, RPBE and PBEsol, all on that one structure, with a cutoff of 450 eV, real-space projectors, Gaussian smearing of 0.15 eV, a Γ-centred 3×3 mesh, and the Coulomb kernel cut off across the vacuum. The PAW files are Mo_sv, O, C and H. Each energy is the difference of two self-consistent total energies, with and without the hole (ΔSCF). The hole is spherical and has no spin, and the rest of the core is frozen. The runs have no spin. The electron goes to the Fermi level. Our own classical correction, for a charge and its mirror image with the calculated dipole, takes out the repulsion of the hole's periodic images. Charges are Bader's, from critic2, and count the hole's own. They're only a rough guide to a shift, since a hole makes its atom's basin swell, and the border between two atoms of one element moves easily. So a species' gain of Bader electrons overstates what the hole draws from the slab, most of all where its atom is bonded to the surface. A bond here is a distance within about 0.4 Å of the sum of two covalent radii.", "scale": "The calculation gives only differences, so each functional is made to match one measured line of each element, which no shift depends on: C 1s at 290.84 eV in CH4 gas (as given by Wang and Chong, 2025); Mo 3d5/2 at 227.9 eV from the Fermi level in molybdenum (as given by the X-Ray Data Booklet).", "known_errors": "Our lab check was on faces of metals, clean and with atoms or small molecules. r²SCAN missed 19 measured shifts of the substrate's own top atoms by 0.07 eV on average, or 20% of their mean size (RPBE by 0.06 eV and PBEsol by 0.06 eV), and by 0.1 at most, and had the right sign in 15 of the 15 of 0.2 eV or more. It missed 34 binding energies by 0.20 eV on average, or 0.05% (RPBE by 0.26 eV and PBEsol by 0.27 eV), and by 0.7 at most. In a change of those from one species or surface to another it missed by 0.29 eV, or 23% of the changes' mean size. That met our own marks. On the molecules by which we chose the PAW files, r²SCAN's shifts differed on average from those of all-electron PySCF, whose whole core relaxes, by 0.05 eV for C (1%; 10 molecules; 0.03 eV in the final-state part alone) and 0.17 eV for Mo (3%; 4 molecules; 0.04 eV in the final-state part alone). In tests on Al, Cu or Ru, a line moved by 0.02 eV on average and 0.07 at most with the holes twice as far apart, at the same coverage (6 holes, in PBEsol); by 0.01 eV on average and 0.02 at most with a finer k-mesh (6 holes, in PBEsol); by 0.04 eV on average and 0.14 at most with a cutoff of 600 eV and exact projectors (6 holes, in r²SCAN). At the top of a tall species the holes' distance moved one by 0.11 eV. No thicker slab of a metal was tested. No shift of a surface species from a free molecule was checked against measurements, and such a one also has the error of the face's vacuum level. The lines are for this coverage, and include the field of the species in the other cells. In three PBEsol tests outside metals, a quarter of the coverage moved a line by 0.14 to 0.37 eV, or 14 to 27% of the species' change to the vacuum level. A line also depends on its structure: bonds 0.02 Å shorter moved one molecule's Hf 4f by 0.22 eV.", "substrate": {"about": "Its own lines are of a hole in a supercell of 64 atoms of the bulk crystal, at the slab's calculated lattice. The scales' crystals have lattices of their own, so even a pure metal's line can differ a little from the one that sets its scale.", "binding_energy_eV": {"Mo 3d5/2": {"r²SCAN": 227.9, "RPBE": 227.9, "PBEsol": 227.9}}, "clean_face's_work_function_eV": {"r²SCAN": 5.09, "RPBE": 4.9, "PBEsol": 5.16}, "work_function_with_the_species_in_r²SCAN_eV": 4.78}, "lines": [{"line": "C 1s", "atom": "C1", "which_is": "C in C2H4, bonded to 2 H and C, and to 3 Mo of the surface", "atoms_like_it_with_itself": 1, "bond_lengths_ang": {"H": [1.09, 1.11], "C": [1.5], "surface Mo": [2.4, 2.48, 2.55]}, "height_over_the_clean_face's_outermost_heavy_atom_ang": 0.8, "binding_energy_eV": {"r²SCAN": 283.97, "RPBE": 284.05, "PBEsol": 284.16}, "shifts": [{"from": "free C2H4's C bonded to 2 H and C", "eV": {"r²SCAN": -1.77, "RPBE": -1.85, "PBEsol": -1.62}, "initial-state_part_in_r²SCAN_eV": 1.81, "final-state_part_in_r²SCAN_eV": -3.58}], "in_r²SCAN": {"bader_charge_without_and_with_the_hole_e": [-0.45, -1.23], "species'_gain_of_bader_electrons_with_the_hole": 0.7, "correction_for_the_hole's_images_already_included_eV": -0.01}}, {"line": "C 1s", "atom": "C2", "which_is": "C in C2H4, bonded to 2 H and C, and to 2 Mo of the surface", "atoms_like_it_with_itself": 1, "bond_lengths_ang": {"H": [1.09, 1.1], "C": [1.5], "surface Mo": [2.2, 2.47]}, "height_over_the_clean_face's_outermost_heavy_atom_ang": 0.9, "binding_energy_eV": {"r²SCAN": 283.72, "RPBE": 283.81, "PBEsol": 283.9}, "shifts": [{"from": "free C2H4's C bonded to 2 H and C", "eV": {"r²SCAN": -2.02, "RPBE": -2.1, "PBEsol": -1.88}, "initial-state_part_in_r²SCAN_eV": 1.47, "final-state_part_in_r²SCAN_eV": -3.49}], "in_r²SCAN": {"bader_charge_without_and_with_the_hole_e": [-0.38, -1.23], "species'_gain_of_bader_electrons_with_the_hole": 0.71, "correction_for_the_hole's_images_already_included_eV": -0.01}}, {"line": "Mo 3d5/2", "atom": "Mo3", "which_is": "surface Mo bonded to O and 10 Mo, and to 2 C of the species", "atoms_like_it_with_itself": 1, "bond_lengths_ang": {"O": [2.1], "Mo": "2.54 to 3.21", "species C": [2.2, 2.4]}, "height_over_the_clean_face's_outermost_heavy_atom_ang": -1.1, "binding_energy_eV": {"r²SCAN": 228.06, "RPBE": 228.03, "PBEsol": 228.03}, "shifts": [{"from": "the substrate's own line", "eV": {"r²SCAN": 0.17, "RPBE": 0.14, "PBEsol": 0.13}, "initial-state_part_in_r²SCAN_eV": 0.25, "final-state_part_in_r²SCAN_eV": -0.08}], "in_r²SCAN": {"bader_charge_without_and_with_the_hole_e": [0.65, 0.18], "correction_for_the_hole's_images_already_included_eV": 0.0}}, {"line": "Mo 3d5/2", "atom": "Mo4", "which_is": "surface Mo bonded to O and 10 Mo, and to C of the species", "atoms_like_it_with_itself": 3, "bond_lengths_ang": {"O": [2.05], "Mo": "2.58 to 3.22", "species C": [2.48]}, "height_over_the_clean_face's_outermost_heavy_atom_ang": -1.1, "binding_energy_eV": {"r²SCAN": 228.08, "RPBE": 228.05, "PBEsol": 228.04}, "shifts": [{"from": "the substrate's own line", "eV": {"r²SCAN": 0.19, "RPBE": 0.15, "PBEsol": 0.15}, "initial-state_part_in_r²SCAN_eV": 0.28, "final-state_part_in_r²SCAN_eV": -0.09}], "in_r²SCAN": {"bader_charge_without_and_with_the_hole_e": [0.52, 0.08], "range_of_the_like_atoms'_initial-state_shifts_from_this_one_eV": [-0.09, 0.06], "correction_for_the_hole's_images_already_included_eV": 0.0}}], "agreement_of_the_functionals": {"shifts_whose_sign_they_agree_on": 4, "shifts_whose_sign_they_disagree_on": 0, "their_mean_span": "0.13 eV, or 13% of the shifts' mean size"}, "clean_face's_top_atoms'_binding_energies_in_r²SCAN_eV": ["Mo bonded to 2 O and 10 Mo, 1.1 Å deep: 228.29", "Mo bonded to O and 10 Mo, 1.2 Å deep: 228.05", "Mo bonded to 14 Mo, 3.4 Å deep: 228.01"], "structure": {"about": "In Å, with z along the outward normal. The atoms with lines are numbered, and the rest of the species and the slab's nearest atoms follow.", "cell_ang": [[10.891, 0.0, 0.0], [-3.63, 10.268, 0.0], [0.0, 0.0, 20.0]], "atoms": ["C1 0.00 0.00 0.00", "C2 -0.65 1.34 0.10", "Mo3 0.38 1.50 -1.84", "Mo4 1.34 -0.94 -1.86", "H 0.87 -0.16 0.64", "H -0.73 -0.80 0.23", "H -1.70 1.29 0.41", "H -0.14 2.09 0.70", "O 2.86 -0.15 -0.74", "O 1.91 2.42 -0.74", "Mo -1.24 -1.11 -1.93", "Mo -2.16 1.61 -1.84", "O -3.61 0.68 -0.74", "O -2.73 -1.90 -0.75", "Mo -0.41 0.27 -4.11", "Mo 2.33 0.27 -4.07", "Mo 0.51 -2.29 -4.12", "Mo 2.24 -3.55 -1.91", "Mo 1.44 2.84 -4.09", "Mo -0.47 4.20 -1.94", "Mo 4.20 -1.09 -1.90", "Mo 3.27 1.49 -1.91", "O 3.66 -2.72 -0.77", "Mo -1.30 2.83 -4.12", "Mo -0.34 -3.60 -1.92", "Mo 2.37 4.01 -1.90", "Mo 3.24 -2.30 -4.08", "O 0.96 4.98 -0.77"]}, "run_times": ["the ground state of a slab in VASP, in PBEsol and then RPBE and then r²SCAN (78 atoms): 1,572 s on 16 vCPUs (AMD EPYC).", "a core hole of a slab in VASP, in PBEsol and then RPBE and then r²SCAN, 4 runs (78 atoms): 2,589 to 5,254 s each on 16 vCPUs (AMD EPYC)."]}